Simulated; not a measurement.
{"formula": "NaCaCl3", "space_group": "R-3", "property": "band gap", "method": {"name": "HSE06, without phonons or spin–orbit coupling, but for the values that name the coupling", "program": "dft"}, "values": {"band_gap_eV": 6.98, "gap_type": "direct", "valence_top_at": "Γ", "conduction_bottom_at": "Γ", "least_direct_gap_eV": 6.98, "band_gap_with_spin_orbit_eV": 6.96}, "structure": {"cell": {"a": 6.941, "c": 18.598}, "sites": [["Na", "6c", 0, 0, 0.1467], ["Ca", "6c", 0, 0, 0.3461], ["Cl", "18f", 0.0094, 0.3092, 0.2509]], "relaxed_in": "r²SCAN+rVV10", "starting_structure": "a calculated one, made by putting other elements into a structure from the Materials Project or the Crystallography Open Database and relaxing it with the learned potential PET-OMat"}, "ground_state": {"method": "r²SCAN+rVV10", "program": "dft", "energy_above_hull_meV_per_atom": 12, "band_gap_eV": 6.27, "magnetic_order": "none"}, "notes_on_the_results": {"notes": ["The gap with spin–orbit coupling is HSE06's, less the 0.02 eV that the coupling takes from the gap in r²SCAN on this structure."], "on_the_method": {"known_error": "In our tests on 19 halides to which it gave over 6 eV, HSE06 was 2 eV narrower than the measured gap on average."}}, "run_times": {"this_property": ["HSE06 single point with band energies (10 atoms, 25 k-points, bands at 3 k-points): 7 s on 16 vCPUs (AMD EPYC 9R45).", "r²SCAN single point, 2 runs (10 atoms): 4 s (50 k-points) and 10 s (162 k-points) on 4 vCPUs (Intel Xeon).", "r²SCAN single point with band energies, 2 runs (10 atoms, 50 k-points): 4 s (bands at 3 k-points) and 12 s (bands at 40 k-points) on 4 vCPUs (Intel Xeon).", "r²SCAN+SOC single point with band energies (10 atoms, 50 k-points, with a search for the band edges over many further k-points): 9 s on 16 vCPUs (Intel Xeon).", "Together these used 6.3 vCPU-minutes.", "Of these, the runs added for a study of the band edges with spin–orbit coupling (methods run: r²SCAN, r²SCAN+SOC) used 4.4 vCPU-minutes.", "A calculation may also rest on runs that weren't added for it."]}}